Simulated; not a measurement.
{"formula": "Y2Pd4GaSi3", "space_group": "P-4m2", "property": "Bader charges", "method": {"name": "r²SCAN, with Bader's analysis of the density", "program": "our DFT code", "known_error": "In our tests on over 100 crystals, our DFT code's and VASP's mean charges of an element differed by 0.01 e in the median, and by about 0.3 e at most, in perchlorates, where our DFT code's match a calculation with all the electrons."}, "notes": ["Sites are numbered by element in the order of the structure's list, and are given only where an element's atoms differ by 0.05 e or more.", "A Bader charge is not an oxidation state: in a salt it's usually smaller, and in an alloy it also counts how the atoms share the space.", "Our own script averages the atoms' charges, and gives any maximum of the density on a bond between two like atoms of a non-metal or metalloid to those atoms.", "Electrons between the atoms, as in an electride, count as an atom's unless the density has a maximum there."], "values": {"mean_charges_e": {"Y": 1.79, "Pd": -1.11, "Ga": 0.29, "Si": 0.2}, "charges_of_unlike_sites_e": {"Pd1": -0.88, "Pd2": -0.87, "Pd3": -1.35, "Si1": 0.11, "Si2": 0.24}, "mean_basin_volumes_Å3": {"Y": 15.4, "Pd": 20.5, "Ga": 14.5, "Si": 15.4}}, "structure": {"cell": {"a": 4.145, "c": 10.101}, "sites": [["Y", "2g", 0, 0.5, 0.2503], ["Pd", "1a", 0, 0, 0], ["Pd", "1b", 0.5, 0.5, 0], ["Pd", "2g", 0, 0.5, 0.635], ["Ga", "1c", 0.5, 0.5, 0.5], ["Si", "1d", 0, 0, 0.5], ["Si", "2g", 0, 0.5, 0.8692]], "relaxed_in": "r²SCAN", "starting_structure": "a calculated one from the Alexandria database"}, "ground_state": {"method": "r²SCAN", "program": "our DFT code", "energy_above_hull_meV_per_atom": 21, "magnetic_order": "none"}, "run_times": {"this_property": ["Our DFT code, r²SCAN single point with Bader charges (10 atoms, 486 k-points): 60 s on 4 vCPUs (Intel Xeon)."]}}